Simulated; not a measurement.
{"material": "amorphous SiO₂/largely crystalline HfO₂ with an oxide layer of 50% Ho and 50% Lu", "family": "dipole layers between amorphous silica and largely crystalline hafnia", "design": {"dopant": "Lu", "codopant": "Ho", "share": 50}, "added_cations_1e14_per_cm2": {"Ho": 3.63, "Lu": 3.63}, "method": "Learned potentials made this structure. NEP89 quenched the two films, and PET-MAD relaxed them, and then, with every mass set to 25 u, melted the middle of the stack at 5000 K, held it at 3200 K for 4.5 ps, cooled it to 1400 K in 9 ps and then to 100 K, and relaxed it. r²SCAN in our DFT code at 500 eV (PAW, Γ point, dipole correction) then relaxed it for up to 12 steps, towards 0.12 eV/Å. Atoms tagged 0 stayed where the potentials put them, and those tagged 2 moved as one body. The undoped stacks' and crystalline oxides' values were calculated beforehand in our DFT code, with the same PAW files. A threshold shift is the vacuum step of a blank, which is the same stack with a layer of HfO₂, less this stack's. The learned potential is poor for open 4f shells, so it melted Y in place of Ho, and only the DFT relaxation tells the two apart. There Ho is trivalent, with its 4f electrons held in the core, so their levels are left out of the gap.", "check_against_measurements": "This method missed its check: for six elements, differences between mean shifts were 0.32 V off, where 0.25 was allowed and predicting no change gives 0.44. That supports a large change's direction, and not its size. The other quantities are unchecked. No measured shift was compared for Ho. No measured shift was compared for Lu.", "limits": "There is no silicon channel, gate metal or fixed charge, and the layer was put at the interface by hand. The potentials have no explicit long-range electrostatics. PET-MAD's energies favour large dipoles more than r²SCAN's do, so it probably exaggerates differences between layers. The slab's free faces can set its gap. The melt's height is fixed by an assumed volume for each oxide, which the added thickness mostly repeats.", "note": "This is one small glass. Its step scatters from glass to glass by 0.6 to 1.2 V, depending on the layer, so only the mean of many is a prediction. A state's shares are as our DFT code divides it among the atoms, and another division would give other shares.", "caution": "Some of these results are doubtful; see the notes after them.", "zero_of_the_shifts": "The blank only adds HfO₂ to HfO₂, which should shift nothing, yet its vacuum step lies 0.26 ± 0.05 V from that of the stack with no layer, for an unknown cause. So the zero of these shifts is unsure by about that much, and those from the blank were mostly more negative than the measured ones. This layer's mean shift is negative from the blank and positive from the stack with no layer, so the calculation doesn't show which way it moves a threshold.", "threshold_shift_of_all_cells_V": {"mean": -0.219, "standard_error": 0.072, "cells": 128, "mean_from_the_stack_with_no_layer": 0.046}, "r2SCAN": {"vacuum_step_hafnia_less_silica_eV": -2.149, "slab_gap_eV": 3.715, "highest_filled_state_shares": {"Si": 0.02, "O": 0.91, "Hf": 0.0, "Ho": 0.03, "Lu": 0.04}, "lowest_empty_state_shares": {"Si": 0.0, "O": 0.39, "Hf": 0.61, "Ho": 0.0, "Lu": 0.0}, "threshold_shift_V": 0.127, "largest_force_left_eV_per_angstrom": 0.058, "dopants": {"Ho": {"effective_coordination_number": 4.97, "oxygen_bond_angstrom": 2.212, "share_of_its_oxygens_on_Si": 0.47, "share_of_its_oxygens_on_Hf": 0.47}, "Lu": {"effective_coordination_number": 4.6, "oxygen_bond_angstrom": 2.169, "share_of_its_oxygens_on_Si": 0.53, "share_of_its_oxygens_on_Hf": 0.47}}, "Si_O_Si_bridges": 41, "oxygens_on_one_Si": 14, "O_O_bonds": 0}, "structure_from_the_learned_potentials": {"cell_angstrom": [10.5, 10.5, 29.0], "elements": "Si O Si O Si O Si Si O O O Si O Si O O O Si O O O O Si O Si O O O O Si O O O O O O Si Si Si Si Si O O O O O Si O O O O O O O O O Si O O O Si Si O O O Si O Si O O Si Si O O Hf Hf O O Hf O Hf O O O O Hf Hf O Hf O Hf O O Hf O O O O O Hf O Hf O O O O Hf O O O O Hf O O Hf O O Hf Hf O O Hf O Hf Hf O Hf O O O Hf O O O Hf O O O O O O Hf Hf O O O Ho O Lu O Lu O O O Lu Lu O Ho O Ho O O O Ho", "tags": "01010000111111011111110110011001001011101000011110000010000101001101001012122112212112211222111221112121111122121111221112221212122122122212122211111111111111111111", "positions_angstrom": [[3.743, 9.258, 7.226], [5.604, 3.138, 10.929], [0.996, 9.025, 6.384], [3.851, 1.218, 10.682], [5.669, 6.847, 7.392], [3.729, 0.395, 7.439], [1.188, 6.043, 6.065], [9.689, 3.949, 5.834], [6.863, 0.924, 12.554], [0.491, 3.425, 11.993], [8.256, 3.74, 12.187], [8.716, 1.214, 9.271], [1.216, 7.7, 10.21], [1.558, 4.288, 10.91], [6.398, 7.084, 8.817], [1.802, 6.941, 18.001], [9.127, 2.552, 10.106], [3.314, 2.926, 16.484], [0.461, 4.554, 9.759], [8.529, 0.097, 10.445], [3.902, 4.461, 16.531], [1.973, 0.844, 12.617], [3.985, 4.706, 6.186], [2.303, 8.658, 15.076], [9.465, 2.809, 11.647], [5.349, 4.508, 5.26], [6.988, 3.467, 7.094], [10.118, 6.272, 11.907], [9.453, 1.377, 12.496], [10.188, 5.199, 8.499], [9.614, 4.097, 7.461], [8.437, 9.316, 12.772], [8.946, 6.193, 8.784], [3.477, 3.138, 6.425], [2.043, 5.651, 11.654], [4.702, 2.614, 8.506], [6.673, 4.154, 11.648], [7.695, 7.85, 12.591], [4.279, 2.646, 10.109], [4.295, 1.884, 7.122], [0.91, 8.085, 14.459], [2.595, 9.152, 6.077], [4.532, 5.652, 7.437], [8.241, 4.316, 5.128], [0.747, 9.041, 7.995], [2.902, 3.556, 10.396], [1.016, 6.97, 11.629], [7.838, 7.53, 10.993], [1.304, 8.035, 12.846], [8.18, 1.117, 6.09], [0.695, 7.567, 5.718], [9.844, 1.242, 8.099], [0.072, 10.287, 5.896], [0.232, 5.026, 5.247], [1.688, 10.307, 10.118], [2.716, 5.594, 5.661], [6.854, 4.629, 5.943], [5.634, 1.477, 6.31], [7.288, 1.22, 8.501], [9.622, 2.966, 18.022], [9.772, 1.103, 6.448], [8.225, 0.264, 12.054], [5.046, 8.304, 6.889], [3.22, 8.6, 8.619], [7.049, 5.158, 10.441], [7.61, 6.505, 9.748], [6.85, 6.189, 6.452], [1.742, 8.921, 9.28], [0.929, 5.877, 7.676], [10.278, 2.436, 5.65], [2.741, 0.194, 11.343], [7.044, 1.832, 7.005], [2.25, 2.586, 17.734], [3.146, 3.074, 21.859], [5.633, 1.394, 18.555], [1.898, 6.566, 23.446], [6.001, 4.82, 23.869], [1.657, 10.042, 17.975], [2.943, 10.086, 19.764], [0.751, 4.816, 23.872], [1.898, 3.068, 23.445], [7.061, 1.274, 19.974], [8.396, 3.067, 21.86], [9.595, 10.017, 18.19], [7.552, 1.335, 15.428], [9.809, 8.316, 22.341], [7.148, 3.068, 23.446], [4.618, 6.215, 18.747], [2.957, 2.962, 19.715], [0.753, 8.316, 23.866], [4.56, 8.32, 22.341], [5.675, 10.07, 22.056], [7.167, 4.958, 19.274], [5.891, 4.768, 17.701], [9.786, 3.52, 14.764], [0.753, 1.318, 23.868], [8.395, 6.571, 21.859], [4.396, 10.224, 18.308], [1.732, 8.418, 20.097], [5.502, 8.112, 18.261], [3.194, 4.822, 23.818], [8.451, 6.517, 19.682], [0.424, 6.564, 22.056], [6.935, 10.074, 17.898], [10.184, 8.958, 15.008], [7.075, 4.368, 15.909], [8.112, 9.984, 19.679], [9.596, 8.383, 20.242], [0.426, 3.068, 22.055], [3.144, 10.067, 21.858], [0.834, 6.498, 14.909], [9.81, 4.816, 22.342], [4.596, 1.85, 16.561], [7.084, 2.797, 17.909], [8.512, 2.92, 16.224], [7.106, 8.134, 19.654], [8.445, 1.322, 23.817], [1.896, 10.066, 23.443], [0.341, 1.281, 18.303], [4.283, 1.275, 20.231], [4.724, 10.3, 14.595], [9.81, 1.319, 22.342], [6.002, 1.318, 23.871], [7.146, 6.569, 23.444], [8.344, 3.104, 19.647], [3.195, 8.318, 23.816], [2.907, 6.69, 19.698], [3.194, 1.32, 23.811], [4.291, 8.369, 20.109], [8.442, 4.819, 23.814], [4.56, 4.82, 22.342], [9.494, 4.773, 20.258], [8.445, 8.319, 23.818], [8.394, 10.07, 21.86], [0.404, 8.326, 18.572], [5.674, 3.069, 22.057], [3.145, 6.569, 21.859], [6.003, 8.321, 23.868], [9.587, 1.34, 20.048], [0.422, 10.067, 22.056], [2.412, 4.805, 19.976], [4.562, 1.318, 22.34], [7.148, 10.069, 23.447], [5.674, 6.57, 22.054], [10.184, 1.183, 16.195], [6.032, 4.564, 13.045], [0.752, 1.802, 14.136], [3.553, 9.351, 11.641], [9.823, 5.419, 13.774], [8.215, 6.751, 13.727], [6.211, 6.028, 14.564], [4.756, 3.328, 18.872], [1.715, 1.311, 19.865], [9.474, 7.012, 18.091], [5.795, 1.488, 14.257], [2.932, 6.536, 16.107], [4.196, 6.546, 14.469], [3.391, 10.175, 16.333], [6.172, 7.885, 13.118], [8.68, 10.036, 16.135], [4.12, 8.195, 16.823], [2.528, 2.46, 15.15], [6.354, 6.684, 17.002], [4.106, 8.51, 13.447]]}, "structure_after_r2SCAN": {"cell_angstrom": [10.5, 10.5, 29.0], "elements": "Si O Si O Si O Si Si O O O Si O Si O O O Si O O O O Si O Si O O O O Si O O O O O O Si Si Si Si Si O O O O O Si O O O O O O O O O Si O O O Si Si O O O Si O Si O O Si Si O O Hf Hf O O Hf O Hf O O O O Hf Hf O Hf O Hf O O Hf O O O O O Hf O Hf O O O O Hf O O O O Hf O O Hf O O Hf Hf O O Hf O Hf Hf O Hf O O O Hf O O O Hf O O O O O O Hf Hf O O O Ho O Lu O Lu O O O Lu Lu O Ho O Ho O O O Ho", "tags": "01010000111111011111110110011001001011101000011110000010000101001101001012122112212112211222111221112121111122121111221112221212122122122212122211111111111111111111", "positions_angstrom": [[3.743, 9.258, 7.226], [5.708, 3.172, 10.823], [0.996, 9.025, 6.384], [3.963, 1.221, 10.707], [5.669, 6.847, 7.392], [3.729, 0.395, 7.439], [1.188, 6.043, 6.065], [9.689, 3.949, 5.834], [7.007, 1.028, 12.275], [0.645, 3.327, 11.868], [8.388, 3.773, 12.14], [8.724, 1.204, 9.248], [1.192, 7.679, 10.123], [1.633, 4.265, 10.818], [6.398, 7.084, 8.817], [2.126, 6.863, 17.634], [9.103, 2.549, 10.085], [3.677, 2.943, 16.086], [0.476, 4.522, 9.726], [8.682, 0.033, 10.37], [4.295, 4.467, 16.164], [2.143, 0.645, 12.572], [3.985, 4.706, 6.186], [2.545, 8.667, 14.844], [9.568, 2.815, 11.592], [5.349, 4.508, 5.26], [6.988, 3.467, 7.094], [10.231, 6.214, 11.899], [9.6, 1.375, 12.422], [10.188, 5.199, 8.499], [9.614, 4.097, 7.461], [8.517, 9.398, 12.789], [8.946, 6.193, 8.784], [3.477, 3.138, 6.425], [2.145, 5.637, 11.513], [4.702, 2.614, 8.506], [6.777, 4.098, 11.642], [7.816, 7.929, 12.453], [4.351, 2.641, 10.094], [4.295, 1.884, 7.122], [1.158, 8.058, 14.285], [2.595, 9.152, 6.077], [4.532, 5.652, 7.437], [8.241, 4.316, 5.128], [0.747, 9.041, 7.995], [2.972, 3.53, 10.328], [1.105, 6.926, 11.528], [8.047, 7.671, 10.864], [1.448, 8.037, 12.674], [8.18, 1.117, 6.09], [0.695, 7.567, 5.718], [9.844, 1.242, 8.099], [0.072, 10.287, 5.896], [0.232, 5.026, 5.247], [1.717, 10.344, 10.051], [2.716, 5.594, 5.661], [6.854, 4.629, 5.943], [5.634, 1.477, 6.31], [7.288, 1.22, 8.501], [9.988, 2.931, 17.625], [9.772, 1.103, 6.448], [8.373, 0.297, 11.954], [5.046, 8.304, 6.889], [3.22, 8.6, 8.619], [7.064, 5.322, 10.626], [7.641, 6.56, 9.744], [6.85, 6.189, 6.452], [1.749, 8.926, 9.26], [0.929, 5.877, 7.676], [10.278, 2.436, 5.65], [2.853, 0.122, 11.219], [7.044, 1.832, 7.005], [2.609, 2.582, 17.314], [3.592, 3.042, 21.417], [6.003, 1.37, 18.161], [2.343, 6.534, 23.003], [6.447, 4.788, 23.427], [1.996, 10.028, 17.552], [3.308, 10.059, 19.342], [1.197, 4.785, 23.43], [2.344, 3.036, 23.003], [7.449, 1.207, 19.549], [8.842, 3.035, 21.418], [9.918, 10.006, 17.762], [7.783, 1.373, 15.078], [10.255, 8.284, 21.899], [7.594, 3.036, 23.004], [5.011, 6.18, 18.405], [3.319, 2.941, 19.299], [1.199, 8.285, 23.424], [5.006, 8.288, 21.899], [6.121, 10.038, 21.614], [7.556, 4.945, 18.893], [6.251, 4.76, 17.357], [10.109, 3.552, 14.509], [1.199, 1.286, 23.426], [8.841, 6.539, 21.417], [4.755, 10.216, 17.888], [2.111, 8.4, 19.646], [5.853, 8.129, 17.849], [3.64, 4.79, 23.376], [8.854, 6.484, 19.252], [0.869, 6.533, 21.614], [7.269, 10.003, 17.477], [10.39, 8.797, 14.894], [7.496, 4.429, 15.603], [8.488, 9.926, 19.261], [10.006, 8.339, 19.793], [0.872, 3.036, 21.613], [3.59, 10.036, 21.416], [1.143, 6.466, 14.726], [10.256, 4.784, 21.9], [4.947, 1.865, 16.184], [7.434, 2.79, 17.554], [8.807, 2.898, 15.873], [7.495, 8.087, 19.227], [8.891, 1.29, 23.375], [2.342, 10.035, 23.001], [0.688, 1.239, 17.893], [4.672, 1.247, 19.807], [4.937, 10.341, 14.218], [10.256, 1.287, 21.9], [6.448, 1.286, 23.429], [7.592, 6.537, 23.002], [8.747, 3.085, 19.242], [3.641, 8.286, 23.374], [3.277, 6.654, 19.29], [3.64, 1.288, 23.369], [4.683, 8.36, 19.684], [8.888, 4.788, 23.372], [5.006, 4.788, 21.9], [9.908, 4.743, 19.819], [8.891, 8.287, 23.376], [8.84, 10.038, 21.418], [0.76, 8.298, 18.105], [6.12, 3.037, 21.615], [3.591, 6.537, 21.417], [6.449, 8.289, 23.426], [9.988, 1.312, 19.64], [0.867, 10.035, 21.614], [2.763, 4.774, 19.567], [5.008, 1.286, 21.898], [7.594, 10.037, 23.004], [6.12, 6.538, 21.612], [10.484, 1.154, 15.786], [6.129, 4.229, 13.109], [1.051, 1.894, 13.886], [3.644, 9.242, 11.328], [9.918, 5.528, 13.815], [8.296, 6.843, 13.596], [6.351, 6.034, 14.328], [5.122, 3.31, 18.492], [2.096, 1.28, 19.445], [9.831, 6.968, 17.638], [5.942, 1.639, 13.96], [3.206, 6.466, 15.767], [4.35, 6.543, 14.076], [3.709, 10.154, 15.971], [6.266, 7.879, 12.835], [8.919, 10.07, 15.736], [4.407, 8.169, 16.48], [2.92, 2.558, 14.722], [6.608, 6.675, 16.552], [4.256, 8.538, 13.157]]}, "notes_on_the_results": {"known_limit": "Where our DFT code holds a lanthanide's 4f shell in the core, it uses pslibrary's PAW files with an added f projector. That projector was set by agreement with VASP, so a repeat in VASP isn't wholly independent. "}, "run_times": ["melt and quench of 2 cells with the learned potential PET-MAD, 64 runs (164 atoms): 3,390 to 8,119 s each on 4 vCPUs (AMD EPYC).", "r²SCAN relaxation in our DFT code, 128 runs (164 atoms): 139 to 1,400 s each on 16 vCPUs (AMD EPYC, Intel Xeon).", "HSE06 single point in our DFT code, 4 runs (164 atoms): 642 to 1,086 s each on 16 vCPUs (AMD EPYC, Intel Xeon)."]}